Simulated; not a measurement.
{"formula": "WMoO6", "space_group": "R3m", "property": "relaxed structure and formation energy", "method": {"name": "r²SCAN", "program": "dft", "known_error": "On oxides and halides in our tests, it missed measured formation enthalpies by 0.07 eV per atom and volumes by 1% on average. Its competing phases and elements may have used any of our builds. Put on one zero, their energies agreed within 0.13 meV per atom in nine of ten, but about one magnetic run in fifty ended in another state."}, "notes": ["The values with spin–orbit coupling rest on a further run, with no atom moved. All the others leave it out.", "The hull is built from a list of measured and predicted phases of these elements, in the same method. Most of those were relaxed by a learned potential and then loosely by DFT, which in a few left the potential's cell as it was.", "In our tests the cohesive energies of 22 transition metals missed by 0.4 eV per atom on average, and a compound carries its elements' errors in proportion.", "A label such as O1 counts that element's sites, in the structure's order.", "The formation energy is relative to bcc W, bcc Mo and O₂ molecules.", "The gap in r²SCAN is typically 20 to 30% too narrow, by our tests."], "caution": "Some of these results are doubtful; see the notes after them.", "structure": {"cell": {"a": 5.403, "c": 13.37}, "sites": [["W", "3a", 0, 0, 0], ["Mo", "3a", 0, 0, 0.4995], ["O", "9b", 0.1656, 0.8344, 0.6045], ["O", "9b", 0.1663, 0.8337, 0.1048]], "relaxed_in": "r²SCAN", "before_relaxation": {"source": "a calculated one from the Alexandria database", "space_group": "R3m", "cell": {"a": 5.474, "c": 13.489}, "sites": [["W", "3a", 0, 0, 0], ["Mo", "3a", 0, 0, 0.4995], ["O", "9b", 0.1652, 0.8348, 0.5993], ["O", "9b", 0.1664, 0.8336, 0.0996]]}}, "values": {"formation_energy_eV_per_atom": -2.169, "energy_above_hull_meV_per_atom": 23, "cohesive_energy_eV_per_atom": 6.0, "band_gap_eV": 2.35, "gap_is_direct": false, "least_direct_gap_eV": 2.38, "density_g_per_cm3": 5.54, "volume_Å3_per_atom": 14.08, "magnetic_order": "none", "formation_energy_with_spin_orbit_eV_per_atom": -2.16, "band_gap_with_spin_orbit_eV": 2.26, "least_direct_gap_with_spin_orbit_eV": 2.3, "dimensions_of_bonding": 3, "is_polar": true, "nearest_neighbours_Å": {"Mo–O": 1.77, "W–O": 1.78}, "neighbours": {"W": "6 O (3 at 1.78 and 3 at 2.09 Å) [WO₆ octahedron, uneven bonds, angles 80 to 100°]", "Mo": "6 O (3 at 1.77 and 3 at 2.09 Å) [MoO₆ octahedron, uneven bonds, angles 80 to 100°]", "O1": "1 W at 1.78 Å and 1 Mo at 2.09 Å (W–O–Mo 166°)", "O2": "1 Mo at 1.77 Å and 1 W at 2.09 Å (Mo–O–W 166°)"}, "shortest_distances_of_other_pairs_Å": {"W–Mo": 3.83}, "lowest_mixture_of_other_formulas": [{"formula": "MoO3", "space_group": "P2_1/c", "share_of_atoms": 0.5, "formation_energy_eV_per_atom": -2.069, "structure_is_from": "the Materials Project"}, {"formula": "WO3", "space_group": "Pbcn", "share_of_atoms": 0.5, "formation_energy_eV_per_atom": -2.313, "structure_is_from": "the Materials Project"}], "energy_above_that_mixture_meV_per_atom": 23}, "notes_on_the_results": {"notes": ["A learned potential took the relaxation's first steps, and DFT finished it. Its relaxation looked for no distortion of lower symmetry, except any that an order of spins or orbitals brings. A separate calculation of its harmonic phonons, in the same method, gave an imaginary mode. That may mean that the crystal would distort at 0 K. These values are for the structure as given.", "Through its 6 O, W shares corners with 6 Mo. Through its 6 O, Mo shares corners with 6 W.", "Another structure of this formula, one from our own calculations in space group Pmn2_1, lies 19 meV per atom below the crystal. That structure has a formation energy of −2.188 eV per atom and 13.5 Å³ per atom, and is listed with 16 atoms in its primitive cell. On its own mesh of k-points, that structure's gap is 1.9 eV in r²SCAN.", "The MoO₃ in the mixture lies 28 meV per atom below a measured form, which is in space group Pnma (COD 9014987).", "No moments survive from a start with parallel spins.", "The band gap is indirect, from Γ to a point near k = (0, 0.13, 0.15). At their nearest, the two edges' k-points lie 0.19 Å⁻¹ apart. The least direct gap lies at a point near k = (0, 0.12, 0.25). Here k is in the reciprocal axes of the conventional cell."]}, "run_times": {"relaxation_and_ground_state": ["The learned potential PET-MAD, first guess at the structure, which DFT may not use (8 atoms): 11 s on 4 vCPUs (AMD EPYC).", "r²SCAN single point, 3 runs (8 atoms): from 4 s (4×4×4 k-mesh) to 6 s (7×7×7 k-mesh) on 4 vCPUs (AMD EPYC), summing to 16 s.", "r²SCAN relaxation (8 atoms, 108 k-points, 7 steps): 6 s on 4 vCPUs (AMD EPYC).", "r²SCAN single point with band energies, 2 runs (8 atoms, 108 k-points): 6 s (bands at 15 k-points) and 7 s (bands at 66 k-points) on 4 vCPUs (AMD EPYC).", "r²SCAN+SOC single point with band energies (8 atoms, 4×4×4 k-mesh, bands at 10 k-points): 8 s on 4 vCPUs (AMD EPYC).", "Together these used 3.6 vCPU-minutes."]}}